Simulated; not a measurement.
{"formula": "MgCuSi", "space_group": "C2/m", "property": "plasma frequency and Fermi velocity", "method": {"name": "r²SCAN", "program": "The DFT code and BoltzTraP2 26.3.1", "known_error": "In our tests on 28 metals, its plasma frequencies missed the measured ones by 13% in the median and were mostly too high, most of all in the magnets Fe and FeSn, at 1.7 and 2.6 times the measured."}, "notes": ["BoltzTraP2 interpolated the bands from 621 irreducible k-points. The sums over the Fermi surface are at 300 K, without spin–orbit coupling. The plasma frequency is Drude's, unscreened. All electrons are taken to have one mean free path λ, which isn't calculated. Correlations that make electrons heavier are left out."], "caution": "The crystal's structure or ground state is in some doubt; see the notes after the results.", "values": {"plasma_frequency_eV": 5.57, "rms_fermi_velocity_1e5_m_per_s": 8.96, "resistivity_times_mean_free_path_1e-16_ohm_m2": 14.7, "lowest_plasma_frequency_eV": 4.92, "highest_plasma_frequency_eV": 5.93, "resistivity_times_mean_free_path_along_best_axis_1e-16_ohm_m2": 13.3, "resistivity_times_mean_free_path_along_worst_axis_1e-16_ohm_m2": 18.0}, "structure": {"cell": {"a": 9.37, "b": 4.005, "c": 6.396, "beta": 130.16}, "sites": [["Mg", "4i", 0.0557, 0, 0.2954], ["Cu", "4i", 0.3253, 0, 0.891], ["Si", "4i", 0.3446, 0, 0.2885]], "relaxed_in": "r²SCAN", "starting_structure": "a calculated one from the Alexandria database"}, "ground_state": {"method": "r²SCAN", "program": "dft", "energy_above_hull_meV_per_atom": 82, "magnetic_order": "none"}, "notes_on_the_results": {"notes": ["The plasma frequency is 5.93 eV along b, 5.81 at 10° from the normal to the ab plane and 4.92 at 10° from a, with a root mean square of 5.57. On their own k-mesh, these sums have 0.23 states per eV and atom at the Fermi level.", "The resistivity times λ is 13.3 × 10⁻¹⁶ Ω m² along b, 13.7 at 5° from the normal to the ab plane and 18.0 at 5° from a, with a harmonic mean of 14.7.", "The remaining notes are on the crystal's structure and ground state.", "Another structure of this formula, one from Alexandria in space group P4/nmm, lies 43 meV per atom below the crystal."]}, "run_times": {"this_property": ["r²SCAN single point with band energies (6 atoms, 525 k-points, bands at 239 k-points): 24 s on 4 vCPUs (Intel Xeon).", "r²SCAN single point with band energies, 2 runs (6 atoms, 525 k-points): 11 s (bands at 621 k-points) and 18 s (bands at 320 k-points) on 16 vCPUs (Intel Xeon).", "BoltzTraP2, band interpolation and Boltzmann transport, 2 runs (6 atoms, 4 bands): 7 s (621 irreducible k-points) and 9 s (239 irreducible k-points) on 4 vCPUs (AMD EPYC).", "Together these used 10 vCPU-minutes."]}}